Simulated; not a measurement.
{"formula": "Tm2ZnS4", "space_group": "Pnma", "property": "a U for most anions' p and metals' d shells, and the gap", "method": {"name": "ACBN0, starting from the crystal as relaxed in r²SCAN", "program": "Octopus 16.4; Quantum ESPRESSO 7.5", "run_in": "PBEsol+U by ACBN0", "as_run": ["Octopus calculated a U, less its J, for each shell below, from its own orbitals and occupations by ACBN0, self-consistently in PBEsol, without spin or spin–orbit coupling and with no atom moved."], "by_quantity": ["band gap: PBEsol with ACBN0's U's"], "in_general": "ACBN0 gives most anions' p shells and most metals' filled or filling d shells a U, from their Hartree–Fock energy, self-consistently in PBEsol without spin–orbit coupling. Its orbitals aren't orthogonalised, which can change gaps by 1 eV. A magnet starts from its ground state's order, and its orbitals' states aren't searched. On 67 crystals, four magnetic, our tests missed measured gaps by 0.5 eV on average, and by up to 2.4. Octopus calculates the U's and the bands, and Quantum ESPRESSO checks the gap with the same U's. Our own scripts read the gaps from them.", "caveats": ["Our PAW files hold the 4f electrons of Tm in the core, as those of a trivalent ion, so its 4f moments and levels are left out unless a method treats that shell by name."]}, "notes": ["Octopus calculated a U, less its J, for each shell below, from its own orbitals and occupations by ACBN0, self-consistently in PBEsol, without spin or spin–orbit coupling and with no atom moved.", "The band edges were sought on the k-mesh, and at the ground state's own edges and nearest valleys.", "The 4f electrons of Tm are held in the core, so their levels are left out of the gap.", "The pseudopotential of Tm was made with PBE."], "values": {"band_gap_by_ACBN0_in_eV": 3.51, "mean_U_of_the_most_electronegative_anion's_p_shell_by_ACBN0_in_eV": 4.9}, "structure": {"cell": {"a": 13.311, "b": 7.748, "c": 6.253}, "sites": [["Tm", "4a", 0, 0, 0], ["Tm", "4c", 0.2345, 0.25, 0.4962], ["Zn", "4c", 0.4084, 0.25, 0.912], ["S", "4c", 0.0707, 0.25, 0.7442], ["S", "4c", 0.4099, 0.25, 0.2761], ["S", "8d", 0.1681, 0.5121, 0.2436]], "relaxed_in": "r²SCAN", "starting_structure": "a measured one from the Crystallography Open Database"}, "notes_on_the_results": {"notes": ["Hubbard U: Zn 3d 8.51, S1 3p 4.92, S2 3p 5.02 and S3 3p 4.85 eV. No other shell gets one. A state counts towards a U by its share on that shell, so the U is smaller, often by half, where the shell's band mixes with another.", "Band gap: those U's give 3.51 eV (Quantum ESPRESSO, which checks it, gives 3.55 eV). It is direct. In plain PBEsol, on the same structure, the gap is 2.26 eV."]}, "run_times": {"this_calculation": ["Octopus, PBEsol ACBN0 self-consistent DFT+U ground state with a second run without U (28 atoms, 16 k-points, 38×46×78 real-space grid): 86 min on 32 vCPUs (Intel Xeon)."]}}